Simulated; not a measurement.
{"formula": "Pd6PtGa", "space_group": "P4/mmm", "property": "orbital make-up of the electronic states", "method": {"name": "r²SCAN, with Löwdin's projections of the states", "program": "our DFT code", "known_error": "In our tests on 61 crystals, our DFT code and VASP agreed within 0.05 eV on a centre and 1 point on a share nine times in ten, but another choice of orbitals often changes a share by 10 to 60% of itself, and typically moves a centre by 0.1 eV, or by 0.3 for an early metal's d and 0.7 for a metal's p."}, "notes": ["Our DFT code projects the states on free atoms' orbitals, made orthogonal by Löwdin's method, and our own script averages over energy, so counts and shares are approximate.", "A shell's centre is the mean energy of the middle 80% of its filled states, over all its element's atoms, and its marks are the means around their 10% and 90% points. Its count includes its share of the bonds, so a formally empty shell has one too.", "Energies are from the Fermi level, and states are counted down to −12 eV, or −17 for Ga 4s and Ga 4p. A shell may have gaps between its marks, so its centre is a mean and needn't be a level. Weight in a distant band can pull a mark far out, and the centre too.", "Densities of states are of both spins, and are converged to about 5%, except beside narrow peaks and in dips. Those at the Fermi level are averaged over about 0.1 eV, so beside a steep edge they take in its tail.", "The rest of the states lies in shells that aren't named, such as most elements' outer s, or in no orbital, as between the atoms. Most metals' empty p shells aren't projected on, so their neighbours' counts and shares take in part of that weight.", "These states are calculated without spin–orbit coupling, which would split Pt 5d."], "values": {"filled_shells": {"Pd 4d": {"electrons_per_atom": 9.3, "centre_eV": -2.69, "lower_mark_eV": -4.8, "upper_mark_eV": -0.6}, "Pt 5d": {"electrons_per_atom": 9.0, "centre_eV": -2.67, "lower_mark_eV": -4.9, "upper_mark_eV": -0.4}, "Ga 4s": {"electrons_per_atom": 1.2, "centre_eV": -6.97, "lower_mark_eV": -8.5, "upper_mark_eV": -1.7}, "Ga 4p": {"electrons_per_atom": 2.0, "centre_eV": -3.93, "lower_mark_eV": -5.7, "upper_mark_eV": -1.3}}, "states_at_the_fermi_level_per_eV_per_atom": 1.01, "mean_states_per_eV_per_atom_in_ranges_from_the_fermi_level": {"−1.5 to 0 eV": 1.55, "−0.3 to 0 eV": 1.69, "0 to 0.3 eV": 0.68, "0 to 1.5 eV": 0.4}, "shares_at_the_fermi_level_percent": {"Pd 4d": 79, "Pt 5d": 13, "Ga 4p": 2, "Ga 4s": 1, "the rest": 5}, "states_at_the_fermi_level_per_eV_per_atom_of_its_element": {"Pd 4d": 1.06, "Pt 5d": 1.06, "Ga 4s": 0.046, "Ga 4p": 0.17}}, "structure": {"cell": {"a": 3.921, "c": 7.701}, "sites": [["Pd", "1a", 0, 0, 0], ["Pd", "1b", 0, 0, 0.5], ["Pd", "4i", 0, 0.5, 0.2575], ["Pt", "1c", 0.5, 0.5, 0], ["Ga", "1d", 0.5, 0.5, 0.5]], "relaxed_in": "r²SCAN", "starting_structure": "a calculated one from the Alexandria database"}, "ground_state": {"method": "r²SCAN", "program": "our DFT code", "energy_above_hull_meV_per_atom": 28, "magnetic_order": "none"}, "notes_on_the_results": {"notes": ["Within 1.5 eV of the Fermi level the density of states, per eV and atom and averaged over about 0.1 eV, is highest (2.07) at the lower end of that range. Within 1.5 eV of the Fermi level it is lowest (0.21) at the upper end of that range."]}, "run_times": {"this_property": ["Our DFT code, r²SCAN single point with density of states (8 atoms, 405 k-points, 2,601-point k-mesh for the density of states): 14 s on 16 vCPUs (AMD EPYC)."]}}